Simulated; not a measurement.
{"formula": "Ti2MnFePt2Al2", "space_group": "P-4m2", "property": "magnetic ground state among collinear orders", "method": {"name": "r²SCAN", "program": "dft", "known_error": "On metals of V to Ni other than oxides and halides in our tests, it told rightly whether a magnet has a net moment or is an antiferromagnet in 82 of 96, made strong magnets' net moments 14% too large on average, and gave moments to 13 of 22 that have no magnetic order. Its competing phases and elements may have used any of our builds. Put on one zero, their energies agreed within 0.13 meV per atom in nine of ten, but about one magnetic run in fifty ended in another state."}, "notes": ["The moments are spins alone, and a site's is that within a sphere whose radius is about 0.4 of its atom's shortest bond.", "A label such as Pt1 counts that element's sites, in the structure's order.", "The values with spin–orbit coupling rest on a further run, with no atom moved and the spins started along c. All the others leave it out.", "r²SCAN puts the magnetic metals Cr, Fe and Co too low in energy beside many of their compounds, so one that has been made can seem unstable, most of all where that element is among its competing phases.", "Plain r²SCAN's moments in the antiferromagnetic metals that we tested were about right where the measured ones are large, but 1 to 2 μB too high where those are about 2 μB or less. Plain r²SCAN also gives moments, small or large, to many metals that have no magnetic order."], "caution": "Some of these results are doubtful; see the notes after them.", "values": {"magnetic_order": "antiferromagnetic", "kind_of_order_is_decided_in_this_method": true, "net_moment_μB_per_formula_unit": 0.0, "site_moments_μB": {"Fe": [1.81, -1.81], "Pt1": [0.06, -0.06]}, "with_spin_orbit": {"sizes_of_spin_moments_μB": {"Fe": 1.84}}, "without_it_on_the_same_k_points": {"sizes_of_spin_moments_μB": {"Fe": 1.83}}, "list_of_orders": [{"order": "the ground state's order (spins opposed in all of the Fe–Fe pairs at 4.27 Å and none at 6.03 Å)", "energy_meV_per_magnetic_atom": -35}, {"order": "parallel spins", "energy_meV_per_magnetic_atom": 0}, {"order": "spins opposed in all of the Fe–Fe pairs at 4.27 Å and 1/3 at 6.03 Å", "energy_meV_per_magnetic_atom": 20}, {"order": "spins opposed in none of the Fe–Fe pairs at 4.27 Å and 1/3 at 6.03 Å", "energy_meV_per_magnetic_atom": 54}]}, "structure": {"cell": {"a": 4.265, "c": 6.029}, "sites": [["Ti", "2g", 0, 0.5, 0.2502], ["Mn", "1a", 0, 0, 0], ["Fe", "1c", 0.5, 0.5, 0.5], ["Pt", "1b", 0.5, 0.5, 0], ["Pt", "1d", 0, 0, 0.5], ["Al", "2g", 0, 0.5, 0.7493]], "relaxed_in": "r²SCAN", "starting_structure": "a calculated one from the Open Quantum Materials Database"}, "ground_state": {"method": "r²SCAN", "program": "dft", "energy_above_hull_meV_per_atom": 24}, "notes_on_the_results": {"notes": ["By their coarse meshes of k-points, the list's energies can be several meV off.", "Spins are opposed in all of the Fe–Fe pairs at 4.27 Å and in none at 6.03 Å. The spins form alternating (110) layers, 3.0 Å apart.", "This is the lowest state found from 12 collinear starts. The list's distances and energies, per Fe, are from rougher runs with fewer k-points, on the structure relaxed from parallel spins. With the full k-points, and relaxed only where that promised a gain, this state lies 31 meV per Fe below parallel spins. Relaxing this order promised next to no gain, so its structure is the one to which the parallel start relaxed. The list leaves out further states, from +112 up."]}}